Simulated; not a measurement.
{"material": "amorphous Ti₅₆Ta₁₈Si₁₄Zr₁₂", "nominal_atomic_percent": {"Si": 14.0, "Ta": 18.0, "Ti": 56.0, "Zr": 12.0}, "how_its_cells_were_made": "The learned potential PET-MAD-S 1.6 cooled 6 melts of about 100 atoms (starting temperature 2300 to 2700 K) at 26 to 30 K/ps, with its pressure corrected to DFT's, to 45% of their starting temperature, and then to 300 K in a few ps. VASP, in r²SCAN at one k-point, without spin, then relaxed each glass's atoms and volume at 0 K. So fast a quench leaves more disorder than a real glass has, and the composition may really crystallise or unmix.", "cell": "Number 1 of 6. One cell's values scatter about the glass's.", "atoms_in_the_cell": {"Si": 14, "Ta": 18, "Ti": 56, "Zr": 12}, "structure": {"method": "A learned potential's quench, relaxed in r²SCAN by VASP.", "cubic_cell_side_angstrom": 12.053, "positions_angstrom": {"Si": [[6.72, 7.88, 9.86], [5.52, 4.52, 0.13], [10.05, 6.94, 6.24], [7.77, 8.08, 2.06], [10.57, 2.94, 8.14], [6.64, 0.51, 11.51], [11.95, 10.83, 3.13], [1.9, 7.75, 11.24], [4.59, 11.99, 2.52], [10.15, 9.9, 11.51], [6.76, 3.41, 8.45], [9.3, 4.65, 0.09], [7.87, 1.11, 4.54], [5.31, 7.88, 5.47]], "Ta": [[3.02, 3.8, 11.37], [9.34, 10.25, 1.9], [2.64, 11.4, 4.61], [0.18, 10.08, 5.74], [10.39, 5.2, 9.79], [1.43, 5.77, 9.44], [2.78, 5.92, 7.02], [0.53, 0.79, 5.29], [1.65, 1.43, 0.15], [8.86, 9.64, 9.25], [4.9, 10.49, 6.53], [0.4, 1.46, 2.62], [1.72, 8.82, 3.54], [9.5, 9.48, 6.5], [1.66, 3.83, 1.85], [0.73, 6.99, 5.51], [2.03, 8.53, 8.78], [10.87, 2.43, 0.17]], "Ti": [[8.31, 3.76, 3.97], [8.83, 2.74, 10.07], [4.65, 2.01, 0.89], [1.51, 11.44, 7.56], [5.97, 5.22, 4.54], [5.54, 2.6, 10.46], [3.34, 8.65, 1.31], [10.65, 3.88, 2.34], [5.87, 7.2, 0.31], [1.03, 2.61, 7.39], [7.49, 11.41, 6.79], [1.77, 10.52, 11.08], [8.35, 1.79, 7.13], [9.61, 1.27, 2.45], [3.73, 3.65, 8.33], [4.35, 9.69, 3.8], [0.71, 6.32, 2.77], [3.26, 1.24, 6.49], [3.99, 3.73, 5.32], [5.78, 9.83, 1.51], [5.4, 0.43, 4.97], [11.5, 7.86, 10.3], [11.49, 0.91, 10.06], [8.29, 0.2, 9.41], [7.19, 8.48, 7.15], [0.41, 3.32, 10.05], [7.18, 0.15, 2.05], [11.7, 5.15, 7.29], [2.23, 11.2, 1.73], [11.7, 11.68, 0.59], [11.66, 8.16, 7.75], [6.36, 2.86, 5.96], [3.05, 1.86, 3.32], [2.74, 8.84, 6.08], [9.13, 0.25, 12.01], [8.0, 6.94, 4.68], [4.37, 4.52, 2.51], [7.64, 2.69, 0.7], [6.09, 10.6, 9.38], [4.63, 8.23, 8.14], [9.9, 11.6, 4.66], [5.41, 7.36, 2.88], [10.53, 5.4, 4.41], [7.47, 10.03, 11.69], [4.28, 9.0, 10.83], [4.25, 11.62, 11.65], [7.44, 5.43, 1.87], [6.03, 2.52, 3.2], [7.32, 5.15, 10.35], [3.04, 6.12, 0.86], [11.63, 10.4, 9.41], [3.56, 10.79, 8.98], [10.05, 6.61, 1.97], [9.02, 7.07, 8.62], [3.23, 6.42, 4.26], [5.53, 1.03, 8.06]], "Zr": [[5.8, 5.81, 7.4], [10.55, 2.65, 5.33], [7.27, 9.88, 4.32], [8.63, 4.73, 6.97], [10.62, 8.48, 3.94], [0.07, 8.75, 1.06], [10.63, 0.13, 7.41], [4.24, 6.07, 10.09], [8.94, 7.4, 11.6], [1.25, 3.99, 4.75], [2.79, 1.38, 9.61], [0.06, 5.47, 0.0]]}}, "density": {"method": "The volume that VASP's r²SCAN gave after the learned potential's quench.", "known_error": "Against 31 measured amorphous metals it was 3% high on average, and its root-mean-square error in a change was 9%.", "g_per_cm3": 7.04}, "resistivity": {"method": "Calculated by the Kubo–Greenwood formula, in r²SCAN without spin, by our plane-wave PAW DFT code, at 500 eV on a shifted 3×3×3 mesh. The formula's delta function is broadened to a half-width of 0.1 eV at 1/e of its height. The conductivity is averaged over the axes. The structure is VASP's relaxed one, with no thermal motion, so the temperature enters only by the Fermi function. Spin–orbit coupling, localisation beyond the cell, and a real sample's impurities, voids and surfaces are left out.", "known_error": "It narrowly missed our bar on 93 measured amorphous metals with under 40% of Mn, Fe and Co. It was about 10% low on average, and the root-mean-square error of the logarithm was 26% (32% among films), against 53% for one constant. By a split made afterwards, the 71 that are based on transition metals give 21% against 28%, with 83% of clearly different pairs in the right order, where our bar is 85%. All ten that measure over 300 µΩ cm came out at 0.4 to 0.7 of that. Only one of the 93 held nitrogen, and none was a boride or phosphide of an early transition metal.", "at_300_k_microohm_cm": 172.0, "at_other_broadenings_microohm_cm": {"0.05 eV": 174.0, "0.2 eV": 168.0, "0.4 eV": 161.0}, "notes_on_the_results": {"cautions": ["Among the checked alloys that were calculated at 100 to 200 µΩ cm, one constant did as well as this method (22%), so a small difference from another such alloy may not be real."]}}, "density_of_states": {"method": "Our sums over the same levels, in r²SCAN without spin, by our plane-wave PAW DFT code, each broadened by exp(−x²/s²) with s = 0.15 eV, and counting both spins.", "known_error": "It wasn't checked against measurements. A measured Sommerfeld coefficient is larger than the bare one, by the electrons' coupling to vibrations and spins.", "at_the_fermi_level_per_ev_and_atom": 1.0}, "run_times": ["r²SCAN ground state and Kubo–Greenwood sums in our DFT code (100 atoms): 373 s on 16 vCPUs (AMD EPYC)."]}